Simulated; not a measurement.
{"formula": "K2V(CO3)(PO4)", "space_group": "P2_1/m", "property": "orbital make-up of the electronic states", "method": {"name": "r²SCAN+U (U = 1 eV on V), with Löwdin's projections of the states", "program": "our DFT code", "known_error": "In our tests on eleven compounds of Cr to Ni, VASP's U, which acts on other orbitals than our DFT code's, gave the d states 1 to 9 points more of the valence edge, in one made the lowest empty state another band's, and moved the d states' centre up by up to 0.4 eV and the anion's p down by up to 0.6 in the five where those were compared, while another choice of orbitals often changes a share by 10 to 60% of itself."}, "notes": ["Our DFT code projects the states on free atoms' orbitals, made orthogonal by Löwdin's method, and our own script averages over energy, so counts and shares are approximate.", "A shell's centre is the mean energy of the middle 80% of its filled states, over all its element's atoms, and its marks are the means around their 10% and 90% points. Its count includes its share of the bonds, so a formally empty shell has one too.", "What a shell has below the lowest energy that is counted, as in the 2s bands of N, O and F, is left out, so its count can be short.", "Energies are from the valence-band top, and states are counted down to −12 eV, or −17 for K 3p. A shell may have gaps between its marks, so its centre is a mean and needn't be a level. Weight in a distant band can pull a mark far out, and the centre too.", "The U lowers the filled states of the shell that it acts on and raises the empty ones, so these figures depend on its size.", "The shares of the highest filled and the lowest empty state are means over any states that are degenerate with them. Those within 0.3 eV can differ, since a flatter band nearby can outweigh that state.", "The rest of the states lies in shells that aren't named, such as most elements' outer s, or in no orbital, as between the atoms. Most metals' empty p shells aren't projected on, so their neighbours' counts and shares take in part of that weight.", "The remaining notes are on the crystal's structure and ground state.", "In our tests on oxides, the gap in r²SCAN with a U missed measured ones by 0.5 eV on average, and was about as often too wide as too narrow.", "r²SCAN+U can choose the wrong magnetic order, or give one to a crystal that really has none."], "caution": "The crystal's structure or ground state is in some doubt; see the notes after the results.", "values": {"filled_shells": {"K 3p": {"electrons_per_atom": 6.0, "centre_eV": -12.84, "lower_mark_eV": -13.3, "upper_mark_eV": -12.6}, "V 3d": {"electrons_per_atom": 3.1, "centre_eV": -2.12, "lower_mark_eV": -6.7, "upper_mark_eV": -0.1}, "C 2p": {"electrons_per_atom": 1.4, "centre_eV": -6.97, "lower_mark_eV": -7.5, "upper_mark_eV": -5.9}, "P 3p": {"electrons_per_atom": 1.1, "centre_eV": -6.46, "lower_mark_eV": -7.3, "upper_mark_eV": -3.8}, "O 2p": {"electrons_per_atom": 4.9, "centre_eV": -4.2, "lower_mark_eV": -7.7, "upper_mark_eV": -2.0}}, "shares_within_0.3_eV_of_the_valence_band_top_percent": {"V 3d": 72, "O 2p": 25, "P 3p": 1, "the rest": 2}, "shares_within_0.3_eV_of_the_conduction_band_bottom_percent": {"V 3d": 86, "O 2p": 10, "P 3p": 1, "the rest": 3}, "shares_of_the_highest_filled_state_percent": {"V 3d": 69, "O 2p": 29, "the rest": 1}, "shares_of_the_lowest_empty_state_percent": {"V 3d": 86, "O 2p": 10, "P 3p": 1, "the rest": 3}}, "structure": {"cell": {"a": 5.537, "b": 6.761, "c": 9.622, "beta": 91.18}, "sites": [["K", "4f", 0.2526, 0.0246, 0.2626], ["V", "2e", 0.2193, 0.25, 0.8638], ["C", "2e", 0.2609, 0.25, 0.6078], ["P", "2e", 0.7296, 0.25, 0.0655], ["O", "2e", 0.0537, 0.25, 0.6694], ["O", "2e", 0.2882, 0.25, 0.4807], ["O", "2e", 0.4407, 0.25, 0.6992], ["O", "2e", 0.4601, 0.25, 0.0147], ["O", "2e", 0.8892, 0.25, 0.9351], ["O", "4f", 0.2209, 0.5636, 0.8481]], "relaxed_in": "r²SCAN+U (U = 1 eV on V)", "starting_structure": "a calculated one from the Materials Project"}, "ground_state": {"method": "r²SCAN+U", "program": "our DFT code", "energy_above_hull_meV_per_atom": 28, "magnetic_order": "antiferromagnetic"}, "notes_on_the_results": {"notes": ["The highest energy at which K 3p holds most of the states is −12.49 eV, and the next band begins 2.75 eV above that.", "The remaining notes are on the crystal's structure and ground state.", "The electrons with a U may settle in several states, and this is the lowest that a search found in this cell."]}, "run_times": {"this_property": ["Our DFT code, r²SCAN+U single point with density of states (48 atoms, 36 k-points, 288-point k-mesh for the density of states, spin-polarised): 8.8 min on 16 vCPUs (Intel Xeon)."]}}